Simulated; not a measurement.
{"formula": "Hf3CuO", "space_group": "Cmcm", "property": "orbital make-up of the electronic states", "method": {"name": "r²SCAN, with Löwdin's projections of the states", "program": "our DFT code", "known_error": "In our tests on 61 crystals, our DFT code and VASP agreed within 0.05 eV on a centre and 1 point on a share nine times in ten, but another choice of orbitals often changes a share by 10 to 60% of itself, and typically moves a centre by 0.1 eV, or by 0.3 for an early metal's d and 0.7 for a metal's p."}, "notes": ["Our DFT code projects the states on free atoms' orbitals, made orthogonal by Löwdin's method, and our own script averages over energy, so counts and shares are approximate.", "A shell's centre is the mean energy of the middle 80% of its filled states, over all its element's atoms, and its marks are the means around their 10% and 90% points. Its count includes its share of the bonds, so a formally empty shell has one too.", "What a shell has below the lowest energy that is counted, as in the 2s bands of N, O and F, is left out, so its count can be short.", "Energies are from the Fermi level, and states are counted down to −12 eV. A shell may have gaps between its marks, so its centre is a mean and needn't be a level. Weight in a distant band can pull a mark far out, and the centre too.", "Densities of states are of both spins, and are converged to about 5%, except beside narrow peaks and in dips. Those at the Fermi level are averaged over about 0.1 eV, so beside a steep edge they take in its tail.", "The rest of the states lies in shells that aren't named, such as most elements' outer s, or in no orbital, as between the atoms. Most metals' empty p shells aren't projected on, so their neighbours' counts and shares take in part of that weight.", "These states are calculated without spin–orbit coupling, which would split Hf 5d."], "structure": {"cell": {"a": 3.335, "b": 10.881, "c": 8.677}, "sites": [["Hf", "4c", 0, 0.0583, 0.25], ["Hf", "8f", 0, 0.3662, 0.0534], ["Cu", "4c", 0, 0.7512, 0.25], ["O", "4a", 0, 0, 0]], "relaxed_in": "r²SCAN", "starting_structure": "a calculated one from the Alexandria database"}, "values": {"filled_shells": {"Hf 5d": {"electrons_per_atom": 3.0, "centre_eV": -2.3, "lower_mark_eV": -6.7, "upper_mark_eV": -0.4}, "Cu 3d": {"electrons_per_atom": 9.6, "centre_eV": -3.91, "lower_mark_eV": -4.2, "upper_mark_eV": -3.0}, "O 2p": {"electrons_per_atom": 4.8, "centre_eV": -7.81, "lower_mark_eV": -8.4, "upper_mark_eV": -5.8}}, "states_at_the_fermi_level_per_eV_per_atom": 0.77, "mean_states_per_eV_per_atom_in_ranges_from_the_fermi_level": {"−1.5 to 0 eV": 0.59, "−0.3 to 0 eV": 0.68, "0 to 0.3 eV": 0.69, "0 to 1.5 eV": 0.55}, "shares_at_the_fermi_level_percent": {"Hf 5d": 78, "Cu 3d": 6, "O 2p": 1, "the rest": 15}, "states_at_the_fermi_level_per_eV_per_atom_of_its_element": {"Hf 5d": 0.99, "Cu 3d": 0.23, "O 2p": 0.046}}, "ground_state": {"method": "r²SCAN", "program": "our DFT code", "energy_above_hull_meV_per_atom": 31, "magnetic_order": "none"}, "notes_on_the_results": {"notes": ["Within 1.5 eV of the Fermi level the density of states, per eV and atom and averaged over about 0.1 eV, is highest (0.88) at −1.25 eV. It stays above half of that from −2.12 to −0.93 eV, which reaches beyond those 1.5 eV. Within 1.5 eV of the Fermi level it is lowest (0.41) at −0.75 eV."]}, "run_times": {"this_property": ["Our DFT code, r²SCAN single point with density of states (10 atoms, 484 k-points, 3,528-point k-mesh for the density of states): 56 s on 16 vCPUs (AMD EPYC)."]}}